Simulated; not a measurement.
{"formula": "CeSb", "space_group": "Fm-3m", "property": "optical response and colour of a metal", "method": {"name": "r²SCAN+rVV10", "program": "dft", "known_error": "In our tests on 21 metals, its reflectance near 633 nm missed the measured one by 4 percentage points in the median, but by 19 to 28 in copper, TiN and AuAl₂, and in an earlier test by 38 in VN."}, "notes": ["The spectrum is that of independent particles, without local fields or spin–orbit coupling. The free electrons' damping isn't calculated, but taken as 0.1 eV. The transitions between bands are smeared by 0.1 eV, and their lifetimes, which would smooth peaks and dips, are left out.", "A reflectance is a flat surface's at normal incidence, and the colour is that of its mirror reflection in daylight. They and ε are means over polarisations. The film is free-standing and has that mean ε, and the sunlight is AM1.5G. The sphere is far smaller than the wavelength, and a value for a range is a mean over photon energy.", "These are the figures of the magnetic order that is given, and can change much with that order. The plasma energy and colour can be far off if the moments are false. Correlation, which makes the electrons of a narrow f band heavier, is left out, so the real plasma energies are probably lower. r²SCAN+rVV10 misplaces the f levels of Ce, so the transitions from or to them are unreliable.", "The lowest plasmon is taken as the first energy at which ε₁ rises through zero with an ε₂ under 2, or under 5 if that zero is sharp. The strongest peak of energy loss can lie far higher. Over 8 eV ε₁ often grazes zero, so the plasmon can be many eV wide, and another zero could have counted. Its energy hasn't been tested against measurement.", "The remaining notes are on the crystal's structure and ground state.", "r²SCAN leaves the 4f electron of trivalent Ce at the Fermi level, which can make an insulator a metal. A partly filled 4f shell has several states in r²SCAN, and a calculation can end in one that is up to 0.1 eV per atom above the lowest.", "r²SCAN+rVV10 can give a metal moments that are too large, or that the real one lacks, and can choose the wrong order."], "caution": "The crystal's structure or ground state is in some doubt; see the notes after the results.", "values": {"unscreened_plasma_energy_of_free_electrons_eV": 1.18, "lowest_plasmon_eV": 9.71, "interband_onset_eV": null, "reflectance_percent": {"450 nm": 37, "550 nm": 40, "633 nm": 38, "650 nm": 39}, "permittivity_at_633_nm": {"ε1": 9.2, "ε2": 11}, "interband_ε2": {"0.5 eV": 3.2, "0.75 eV": 4.1, "1 eV": 9.8, "1.25 eV": 11, "1.5 eV": 13, "2 eV": 11, "3 eV": 11, "5 eV": 9.4}, "colour_CIELAB": {"L*": 69, "a*": -2, "b*": 2, "C*": 2}, "sunlight_absorbed_by_an_opaque_piece_percent": 61, "daylight_through_a_10_nm_film_percent": 35, "absorption_of_a_small_sphere_in_water_um2_per_um3": {"400 to 700 nm": 12, "700 to 1350 nm": 4.0}, "mean_interband_ε2_from_800_to_2500_nm": 8.3}, "structure": {"cell": {"a": 6.451}, "sites": [["Ce", "4a", 0, 0, 0], ["Sb", "4b", 0.5, 0.5, 0.5]], "relaxed_in": "r²SCAN+rVV10", "starting_structure": "a calculated one from the Materials Project"}, "ground_state": {"method": "r²SCAN+rVV10", "program": "dft", "energy_above_hull_meV_per_atom": 0, "magnetic_order": "antiferromagnetic", "kind_of_order_is_decided_in_this_method": false}, "notes_on_the_results": {"notes": ["The mean ε₁ first rises through zero at 0.27 eV, but with an ε₂ of 15 that is too damped to count as a plasmon. The lowest zero that is sharp, or has little loss, is the plasmon at 9.71 eV.", "Up to 8 eV, the mean ε₂ of the transitions between bands has local peaks of 13 at 1.6 eV and 6.8 at 6.7 eV. It is already over 1 at 0.3 eV, the lowest energy that is looked at, so no onset is given. A clear window, in which it stays under 1 just above the plasmon, is looked for only where the plasmon lies under 5 eV.", "The absorption of a small sphere of it in water has no strong, clear peak between 0.5 and 5 eV, but rises to 45 μm² per μm³ by 5 eV. The sphere's plasmon needs ε₁ near −3.5 and a small ε₂.", "The remaining notes are on the crystal's structure and ground state.", "The magnetic order is undecided, since the lowest states are too close to rank with confidence."]}, "run_times": {"this_property": ["r²SCAN+rVV10 single point with independent-particle optics (4 atoms, 1,728 k-points, 61 empty bands, spin-polarised): 3.9 min on 16 vCPUs (AMD EPYC)."]}}